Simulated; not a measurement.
{"formula": "In2O3", "crystal": "In2O3", "space_group": "Ia-3", "property": "how much a point defect lowers the lattice thermal conductivity", "of": {"defect": "Zr on In's site", "site": "24d (0.2838, 0, 0.25)", "charge": 1, "unpaired_electrons": 0, "guest's_distance_from_that_site_in_r²SCAN_Å": 0.0, "masses_amu": {"Zr": 91.2, "In": 114.8}, "1e20_per_cm3_as_percent_of_the_atoms": 0.13}, "series": ["Defects on In's site in In2O3, at a charge of +1, as scatterers of heat", "Zr on In's site in In2O3, at each charge, as a scatterer of heat", "Zr on In's site in different crystals, at a charge of +1, as a scatterer of heat"], "method": {"programs": "VASP 6.6.1 for the forces, phono3py 4.13 for three-phonon scattering and the Boltzmann equation, FourPhonon 1.3 for four-phonon scattering, and our own scripts for the sum over the three lowest branches, isotope scattering (by Tamura's formula), relaxations, force constants and T-matrix", "steps": ["The defect's spin and starting structure were taken from a separate search of ours in VASP, among several structures. By that search's energies in r²SCAN, set against HSE06's band edges, this is its stable charge for Fermi levels from 0 to 2.58 eV above the valence-band top, in a gap of 2.61 eV.", "It was relaxed in r²SCAN in supercells of 80 and 160 sites, and from r²SCAN's structure in HSE06 and in PBEsol in 80, each at that method's own lattice constants, in a uniform background charge. Its distances and stretching constants are given for the large supercell in r²SCAN, and for the small one in the other two.", "In each of those, force constants were calculated for the guest and its first neighbours, and for any far-moved or spin-bearing atoms and their neighbours, by moves of ±0.02 Å, with symmetry used for equivalent atoms. In r²SCAN's small supercell that was done for the nearest 13 atoms, out to about the second neighbours, and every method takes the outer ones' part from there. HSE06 and PBEsol take the change from the small supercell to the large one from r²SCAN. Further out, to about 9 Å, the change in the force constants comes from the defect's strain and the pure crystal's third-order constants.", "Each phonon's rate of scattering is the T-matrix's, which holds to all orders for one defect in an endless crystal (after Mingo and others, 2010). It's averaged over the defect's orientations, multiplied by the concentration, and added to the phonon's other rates. A rate that is given for a frequency is a weighted mean over the phonons within about 12% of it, each scaled to it as the fourth power (or within about 20% and as the square, for the pure crystal's). So near a sharp resonance it can be far from the rate at that very frequency. Mass and bonds interfere, so their separate parts don't add up to the whole. A resonance here is a frequency at which one scattering channel's phase shift rises through an odd multiple of π/2, where that channel scatters as strongly as it can. It may be sharp or very broad, and is counted only if the shift goes on by at least 0.1π before it falls back. The shifts are found with the crystal's spectrum smoothed over about 0.2% of its highest frequency, so a resonance that needs a sharper feature of that spectrum, such as a flat band's edge, isn't counted. In 200 tests on coarser grids of frequencies and wavevectors, 96% gave the same result within 3%. In the others the lowest resonance moved by up to 60%, or was found on only one grid.", "The pure crystal was relaxed in each method, at 0 K and with no thermal expansion. HSE06's was relaxed in r²SCAN with the hybrid's change in the forces and stress added, as found in a supercell of 80 atoms.", "Its harmonic force constants come from moving each atom by ±0.02 Å, in r²SCAN in a supercell of 160 atoms. HSE06's and PBEsol's are those, plus the method's own difference from r²SCAN in 80 atoms. Each supercell has one k-point, away from Γ, and a cutoff of 420 eV. The dipoles' long-range part has VASP's Born charges in PBEsol, and the electronic permittivity in r²SCAN from our DFT code. It's multiplied by 1.06 in HSE06 and 0.88 in PBEsol, as fitted to their distant force constants.", "Its third- and fourth-order constants were fitted to the forces in small, randomly shaken supercells, in r²SCAN and in PBEsol. HSE06 has no fit of its own. It takes r²SCAN's, with the third order multiplied by 1.03, the ratio of the two methods' cubic forces in one shaken supercell.", "The conductivity is the lattice's alone, with three-phonon, four-phonon and natural isotope scattering, and is a mean over directions unless one is named. Relaxation times were summed over a mesh of 343 wavevectors, except in the three lowest branches, which our own script summed over 6,000 distinct ones that crowd towards Γ. There the three- and four-phonon rates are interpolated, with the three-phonon ones near Γ calculated on meshes two and four times as fine. For longer waves than were calculated, both are taken to fall as the square of the frequency. What the full solution of the Boltzmann equation adds to the relaxation times' result was taken from a mesh of 125 wavevectors, and the tunnelling between branches was added."], "known_error": "This method missed our pass mark against measurements at 300 K. For 11 impurities that give few free carriers, r²SCAN's added thermal resistivity is typically off by a factor of 1.6, either way, where the mark was 1.5. The worst three are off by 2.5 to 3, and the conductivity itself typically by 22%. Of 21 pairs of their samples that differ clearly, 15 are in the right order. A twelfth impurity gave no result. No oxide is in that check. It's much worse for dopants that give free carriers. For five in Si, 3C-SiC and GaN, the measured added resistivity is typically four times r²SCAN's, and can be far more, probably because the carriers' own scattering is left out. So these values aren't those of a crystal with that many free carriers. The change in the force constants is cut off beyond the nearest atoms, in every method alike. Against r²SCAN's own forces for a frozen sound wave, on ten dopants, that put the bonds' part of the scattering off by about 10% in the middle of the acoustic band, and by a typical factor of 1.5 (2.7 at worst) at the lowest frequencies tested, either way. Against published calculations of 12 defects, r²SCAN's added resistivity is within 40% for nine. For three shallow dopants it's about two to four times smaller than theirs, which we haven't explained."}, "results": {"r²SCAN": {"mean_conductivity_at_300_K_without_free_carriers_W_per_m_K": {"pure": 12.9, "1e17 per cm³": 12.9, "1e18 per cm³": 12.9, "1e19 per cm³": 12.8, "1e20 per cm³": 12.6, "1e21 per cm³": 10.8}, "defects_per_cm3_that_lower_it_by": {"a tenth": 5.1e+20, "half": "over 1e21"}, "with_1e20_defects_per_cm3": {"fall_at_300_K_percent": 2.4, "added_thermal_resistivity_at_300_K_m_K_per_kW": 1.9, "conductivity_at_300_K_with_part_of_the_scattering_W_per_m_K": {"the change of mass alone": 12.8, "the change of the bonds alone": 12.6}, "other_conductivities_W_per_m_K": {"at 200 K": {"pure": 22.4, "with_defects": 21.4}, "at 400 K": {"pure": 9.29, "with_defects": 9.13}, "at 600 K": {"pure": 6.12, "with_defects": 6.06}, "with boundaries that limit free paths to 20 nm, at 300 K": {"pure": 3.85, "with_defects": 3.74}, "with boundaries that limit free paths to 100 nm, at 300 K": {"pure": 6.41, "with_defects": 6.21}, "with boundaries that limit free paths to 1000 nm, at 300 K": {"pure": 10.1, "with_defects": 9.86}}, "below_which_half_of_the_heat_is_carried_by_relaxation_times_at_300_K": {"frequency_THz": {"pure": 1.6}, "free_path_nm": {"pure": 140}}, "mean_scattering_rates_of_phonons_at_300_K_per_ns": {"0.5 THz": {"by_the_defects": 0.0034, "by_their_mass_alone": 0.00066, "by_their_bonds_alone": 0.0027, "in_the_pure_crystal": 4.0}, "1 THz": {"by_the_defects": 0.059, "by_their_mass_alone": 0.01, "by_their_bonds_alone": 0.05, "in_the_pure_crystal": 14}, "1.5 THz": {"by_the_defects": 0.33, "by_their_mass_alone": 0.055, "by_their_bonds_alone": 0.29, "in_the_pure_crystal": 30}, "2 THz": {"by_the_defects": 1.2, "by_their_mass_alone": 0.19, "by_their_bonds_alone": 1.1, "in_the_pure_crystal": 52}, "3 THz": {"by_the_defects": 9.9, "by_their_mass_alone": 1.3, "by_their_bonds_alone": 9.1, "in_the_pure_crystal": 110}, "4 THz": {"by_the_defects": 15, "by_their_mass_alone": 5.0, "by_their_bonds_alone": 13, "in_the_pure_crystal": 190}}}, "lowest_resonance": "none up to 4.8 THz, below which over 90% of the pure crystal's heat is carried", "the_guest's_neighbours": [{"to": "2 O", "distance_Å": 2.07, "stretching_constant_eV_per_Å2": 7.1}, {"to": "2 O", "distance_Å": 2.1, "stretching_constant_eV_per_Å2": 6.3}, {"to": "2 O", "distance_Å": 2.2, "stretching_constant_eV_per_Å2": 3.3}], "In's_neighbours_in_the_pure_crystal": [{"to": "2 O", "distance_Å": 2.14, "stretching_constant_eV_per_Å2": 6.1}, {"to": "2 O", "distance_Å": 2.21, "stretching_constant_eV_per_Å2": 3.6}, {"to": "2 O", "distance_Å": 2.23, "stretching_constant_eV_per_Å2": 3.3}], "principal_stiffnesses_against_moving_that_atom_alone_eV_per_Å2": {"Zr": [20.8, 22.5, 22.7], "In in the pure crystal": [12.9, 16.6, 19.3]}}, "HSE06": {"mean_conductivity_at_300_K_without_free_carriers_W_per_m_K": {"pure": 12.3, "1e17 per cm³": 12.3, "1e18 per cm³": 12.3, "1e19 per cm³": 12.3, "1e20 per cm³": 12.0, "1e21 per cm³": 10.4}, "defects_per_cm3_that_lower_it_by": {"a tenth": 5.6e+20, "half": "over 1e21"}, "with_1e20_defects_per_cm3": {"fall_at_300_K_percent": 2.3, "added_thermal_resistivity_at_300_K_m_K_per_kW": 1.9, "conductivity_at_300_K_with_part_of_the_scattering_W_per_m_K": {"the change of mass alone": 12.2, "the change of the bonds alone": 12.1}, "other_conductivities_W_per_m_K": {"at 200 K": {"pure": 21.1, "with_defects": 20.3}, "at 400 K": {"pure": 8.93, "with_defects": 8.79}, "at 600 K": {"pure": 5.99, "with_defects": 5.93}, "with boundaries that limit free paths to 20 nm, at 300 K": {"pure": 3.85, "with_defects": 3.75}, "with boundaries that limit free paths to 100 nm, at 300 K": {"pure": 6.29, "with_defects": 6.1}, "with boundaries that limit free paths to 1000 nm, at 300 K": {"pure": 9.77, "with_defects": 9.52}}, "below_which_half_of_the_heat_is_carried_by_relaxation_times_at_300_K": {"frequency_THz": {"pure": 1.6}, "free_path_nm": {"pure": 130}}, "mean_scattering_rates_of_phonons_at_300_K_per_ns": {"0.5 THz": {"by_the_defects": 0.0032, "by_their_mass_alone": 0.00062, "by_their_bonds_alone": 0.0026, "in_the_pure_crystal": 4.2}, "1 THz": {"by_the_defects": 0.056, "by_their_mass_alone": 0.0098, "by_their_bonds_alone": 0.047, "in_the_pure_crystal": 14}, "1.5 THz": {"by_the_defects": 0.31, "by_their_mass_alone": 0.051, "by_their_bonds_alone": 0.27, "in_the_pure_crystal": 32}, "2 THz": {"by_the_defects": 1.1, "by_their_mass_alone": 0.18, "by_their_bonds_alone": 1.0, "in_the_pure_crystal": 55}, "3 THz": {"by_the_defects": 11, "by_their_mass_alone": 1.2, "by_their_bonds_alone": 9.8, "in_the_pure_crystal": 120}, "4 THz": {"by_the_defects": 17, "by_their_mass_alone": 5.2, "by_their_bonds_alone": 15, "in_the_pure_crystal": 210}}}, "lowest_resonance": "none up to 4.8 THz, below which over 90% of the pure crystal's heat is carried", "the_guest's_neighbours": [{"to": "2 O", "distance_Å": 2.07, "stretching_constant_eV_per_Å2": 6.8}, {"to": "2 O", "distance_Å": 2.1, "stretching_constant_eV_per_Å2": 6.1}, {"to": "2 O", "distance_Å": 2.19, "stretching_constant_eV_per_Å2": 3.2}], "In's_neighbours_in_the_pure_crystal": [{"to": "2 O", "distance_Å": 2.13, "stretching_constant_eV_per_Å2": 5.9}, {"to": "2 O", "distance_Å": 2.21, "stretching_constant_eV_per_Å2": 3.4}, {"to": "2 O", "distance_Å": 2.22, "stretching_constant_eV_per_Å2": 3.3}], "principal_stiffnesses_against_moving_that_atom_alone_eV_per_Å2": {"Zr": [21.2, 23.0, 23.2], "In in the pure crystal": [12.9, 16.7, 19.6]}}, "PBEsol": {"mean_conductivity_at_300_K_without_free_carriers_W_per_m_K": {"pure": 12.2, "1e17 per cm³": 12.2, "1e18 per cm³": 12.2, "1e19 per cm³": 12.2, "1e20 per cm³": 11.9, "1e21 per cm³": 10.2}, "defects_per_cm3_that_lower_it_by": {"a tenth": 4.9e+20, "half": "over 1e21"}, "with_1e20_defects_per_cm3": {"fall_at_300_K_percent": 2.5, "added_thermal_resistivity_at_300_K_m_K_per_kW": 2.1, "conductivity_at_300_K_with_part_of_the_scattering_W_per_m_K": {"the change of mass alone": 12.1, "the change of the bonds alone": 11.9}, "other_conductivities_W_per_m_K": {"at 200 K": {"pure": 21.1, "with_defects": 20.2}, "at 400 K": {"pure": 8.81, "with_defects": 8.65}, "at 600 K": {"pure": 5.85, "with_defects": 5.79}, "with boundaries that limit free paths to 20 nm, at 300 K": {"pure": 3.67, "with_defects": 3.56}, "with boundaries that limit free paths to 100 nm, at 300 K": {"pure": 6.1, "with_defects": 5.9}, "with boundaries that limit free paths to 1000 nm, at 300 K": {"pure": 9.62, "with_defects": 9.34}}, "below_which_half_of_the_heat_is_carried_by_relaxation_times_at_300_K": {"frequency_THz": {"pure": 1.5}, "free_path_nm": {"pure": 130}}, "mean_scattering_rates_of_phonons_at_300_K_per_ns": {"0.5 THz": {"by_the_defects": 0.0043, "by_their_mass_alone": 0.00072, "by_their_bonds_alone": 0.0036, "in_the_pure_crystal": 4.2}, "1 THz": {"by_the_defects": 0.074, "by_their_mass_alone": 0.011, "by_their_bonds_alone": 0.064, "in_the_pure_crystal": 14}, "1.5 THz": {"by_the_defects": 0.4, "by_their_mass_alone": 0.06, "by_their_bonds_alone": 0.36, "in_the_pure_crystal": 31}, "2 THz": {"by_the_defects": 1.5, "by_their_mass_alone": 0.21, "by_their_bonds_alone": 1.4, "in_the_pure_crystal": 56}, "3 THz": {"by_the_defects": 11, "by_their_mass_alone": 1.4, "by_their_bonds_alone": 11, "in_the_pure_crystal": 120}, "4 THz": {"by_the_defects": 15, "by_their_mass_alone": 5.1, "by_their_bonds_alone": 15, "in_the_pure_crystal": 190}}}, "lowest_resonance": "none up to 4.6 THz, below which over 90% of the pure crystal's heat is carried", "the_guest's_neighbours": [{"to": "2 O", "distance_Å": 2.07, "stretching_constant_eV_per_Å2": 6.7}, {"to": "2 O", "distance_Å": 2.09, "stretching_constant_eV_per_Å2": 6.2}, {"to": "2 O", "distance_Å": 2.19, "stretching_constant_eV_per_Å2": 3.3}], "In's_neighbours_in_the_pure_crystal": [{"to": "2 O", "distance_Å": 2.14, "stretching_constant_eV_per_Å2": 5.8}, {"to": "2 O", "distance_Å": 2.21, "stretching_constant_eV_per_Å2": 3.5}, {"to": "2 O", "distance_Å": 2.23, "stretching_constant_eV_per_Å2": 3.3}], "principal_stiffnesses_against_moving_that_atom_alone_eV_per_Å2": {"Zr": [19.9, 21.4, 21.4], "In in the pure crystal": [12.3, 15.7, 18.3]}}}, "agreement": "At 300 K, 1e20 of these defects per cm³ lower the mean conductivity by 2.4% in r²SCAN, 2.3% in HSE06 and 2.5% in PBEsol. So the methods agree closely on the added resistivity, whose largest value is 1.13 times the smallest. Beside that of the In that it replaces, the guest's mean stiffness is 35% higher in r²SCAN, 37% higher in HSE06 and 35% higher in PBEsol. In every method the change of the bonds alone scatters more than that of mass. None of them has a resonance in the range that was searched.", "structure": {"host": {"cell_in_Å": {"r²SCAN": {"a": 10.176}, "HSE06": {"a": 10.151}, "PBEsol": {"a": 10.17}}, "sites_in_r²SCAN": [["In", "8a", 0.0, 0.0, 0.0], ["In", "24d", 0.2838, 0.0, 0.25], ["O", "48e", 0.0954, 0.1402, 0.6321]], "starting_structure": "a measured one from the Crystallography Open Database"}, "the_guest's_place_in_r²SCAN_as_fractions_of_the_cell": [0.284, 0.0, 0.25], "nearby_atoms_in_r²SCAN_in_Å_from_the_guest_with_x_along_a_and_y_in_the_plane_of_a_and_b": [["Zr", 0.0, 0.0, 0.0], ["O", -1.51, 0.92, 1.07], ["O", -1.51, -0.92, -1.08], ["O", 0.71, 1.28, -1.5], ["O", 0.71, -1.28, 1.5], ["O", 1.2, -1.42, -1.18], ["O", 1.2, 1.42, 1.18], ["In", 2.22, -0.01, -2.56], ["In", 2.22, 0.01, 2.56], ["In", -0.35, 2.22, 2.57], ["In", 2.22, 2.56, -0.33], ["In", 2.22, -2.56, 0.33], ["In", -0.35, -2.22, -2.57]]}, "notes": {"on all the methods": ["These values are for this defect alone, spread at random, with no clusters or precipitates. The higher concentrations may be far more than the crystal can dissolve.", "A charged defect comes with free carriers or with other defects that balance its charge, and their own scattering is left out, as is any heat that carriers conduct. For a shallow dopant, the free carriers can scatter more than the dopant does.", "The charge's pull on the ions is included only within the supercell. In 16 tests in r²SCAN, carrying it on to 11 Å by Coulomb's law typically raised the added resistivity by about 10% (from −4 to +21%), so it's probably a little low here, unless other charges screen that pull. The rates at the lowest frequencies typically rose by half, and at most nearly threefold, while some others fell. In 56 more tests it moved the lowest resonance by over 10% in about a tenth, and at most by a factor of two.", "Spin–orbit coupling is left out.", "In r²SCAN, the added resistivity at 1e20 per cm³ changes by 2.9% without the finest mesh of wavevectors, by relaxation times, and by 2.2% if the second neighbours' own force constants come from the strain alone.", "The pure crystal's own force constants and scattering rates were calculated once beforehand, in 3,267 core-hours, which the runs below leave out.", "VASP prints its BRMIX warning once in a charged cell's first, rough run, since that starts from neutral atoms' density. That one is harmless."]}, "run_times": ["r²SCAN relaxation in VASP (80 atoms): 473 s on 16 vCPUs (Intel Xeon).", "r²SCAN force constants in VASP, 3 runs (80 atoms): 922 to 2,089 s each on 16 vCPUs (AMD EPYC).", "the change in the force constants, and the supercell's stability, 4 runs: 2 s each on 4 vCPUs (AMD EPYC, Intel Xeon).", "r²SCAN relaxation in VASP (160 atoms): 2,685 s on 32 vCPUs (AMD EPYC).", "r²SCAN force constants in VASP, 4 runs (160 atoms): 1,857 to 5,042 s each on 32 vCPUs (AMD EPYC, Intel Xeon).", "the T-matrix, and the Boltzmann equation in phono3py, 3 runs: 260 to 287 s each on 16 vCPUs (AMD EPYC, Intel Xeon).", "the scattering's phase shifts, for any resonances, 3 runs: 91 to 115 s each on 16 vCPUs (AMD EPYC).", "HSE06 relaxation in VASP (80 atoms): 559 s on 32 vCPUs (AMD EPYC).", "HSE06 force constants in VASP, 4 runs (80 atoms): 1,681 to 2,572 s each on 32 vCPUs (AMD EPYC, Intel Xeon).", "PBEsol relaxation in VASP (80 atoms): 167 s on 16 vCPUs (Intel Xeon).", "PBEsol force constants in VASP (80 atoms): 1,017 s on 16 vCPUs (Intel Xeon)."]}